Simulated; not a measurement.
{"formula": "ZnCO3", "space_group": "Pnma", "property": "electric field gradients and quadrupole couplings", "method": {"name": "r²SCAN", "program": "dft", "known_error": "In our tests on 74 crystals, 83 quadrupole couplings of various elements lay typically 10% from the measured ones, and within 25% four times in five, though small ones can be far off."}, "notes": ["The gradients are for atoms at rest. Vzz is the tensor's principal value of largest size. A coupling is the size of eQVzz/h, for the isotope's tabulated quadrupole moment Q (Stone, IAEA, INDC(NDS)-0833, 2021). A site's number counts its element's sites in the structure's order.", "The remaining notes are on the crystal's structure and ground state.", "The gap in r²SCAN is typically 20 to 30% too narrow, by our tests."], "values": {"sites": {"Zn": {"Vzz_1e21_V_per_m2": -2.06, "asymmetry": 0.46, "Vzz_axis": "at 23° to its shortest bond (to O)", "isotope": "67Zn", "quadrupole_coupling_size_MHz": 6.09, "highest_NQR_line_MHz": 1.76}, "C": {"Vzz_1e21_V_per_m2": 3.2, "asymmetry": 0.02}, "O1": {"Vzz_1e21_V_per_m2": 11.2, "asymmetry": 0.49, "isotope": "17O", "quadrupole_coupling_size_MHz": 6.91, "highest_NQR_line_MHz": 1.99}, "O2": {"Vzz_1e21_V_per_m2": -15.9, "asymmetry": 0.61, "isotope": "17O", "quadrupole_coupling_size_MHz": 9.82, "highest_NQR_line_MHz": 2.77}}}, "structure": {"cell": {"a": 5.877, "b": 7.531, "c": 4.361}, "sites": [["Zn", "4a", 0, 0, 0], ["C", "4c", 0.1334, 0.25, 0.4988], ["O", "4c", 0.0482, 0.25, 0.2294], ["O", "8d", 0.1818, 0.1021, 0.6326]], "relaxed_in": "r²SCAN", "starting_structure": "a calculated one from the Alexandria database"}, "ground_state": {"method": "r²SCAN", "program": "dft", "energy_above_hull_meV_per_atom": 49, "magnetic_order": "none"}, "notes_on_the_results": {"notes": ["The remaining notes are on the crystal's structure and ground state.", "The crystal lies 49 meV per atom above another structure of this formula, a measured one (COD 9000099) in space group R-3c."]}, "run_times": {"this_property": ["r²SCAN single point with electric field gradients (20 atoms, 200 k-points): 16 s on 4 vCPUs (AMD EPYC)."]}}